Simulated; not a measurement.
{"formula": "InVF3", "space_group": "C2/m", "property": "magnetocrystalline anisotropy and orbital moments", "method": {"name": "r²SCAN with spin–orbit coupling, in the projected form, by second variation", "program": "dft", "known_error": "On insulators with first-row d³ or high-spin d⁵ ions in our tests, it missed the measured anisotropy by up to 0.35 meV per magnetic atom. On eight of those in the DFT code, second variation missed by up to 0.13 meV, which was half of that crystal's measured value, and gave the wrong sign for one with a tiny anisotropy. r²SCAN has no unique form for spins that can tilt. On 60 random magnets with small cells, in the DFT code but with older PAW data and coarser k-meshes, the spin–orbit part in its multicollinear form, which we trust less, differed from the projected form's by a median of 21%, and had the other sign for 6. In the projected form, second variation came within 10% of self-consistent runs for 56 of the 58 of those that had both."}, "notes": ["In the calculated order, spins are opposed in all of the V–V pairs at 3.03 Å and in none at 4.15 Å. The real crystal's pattern can be another.", "Spin–orbit coupling is added to the collinear state by second variation. In r²SCAN the spin moments within atomic spheres are V ±2.16 μB. This calculation leaves out the U, so its moments and gap differ from the ground state's. Without spin–orbit coupling, and on a rough k-mesh, the gap is about 0.7 eV.", "The anisotropy is for 0 K, and includes the dipolar energy. We haven't tested the orbital moments against measurements.", "The remaining notes are on the crystal's structure and ground state.", "In our tests on five chlorides and bromides, the gap in r²SCAN with a U was up to 1.5 eV too narrow. We have tested no fluoride, whose gap may be several eV too narrow.", "r²SCAN+U+rVV10 can choose the wrong magnetic order, or give one to a crystal that really has none."], "caution": "Some of these results are doubtful; see the notes after them.", "structure": {"cell": {"a": 9.675, "b": 4.147, "c": 8.734, "beta": 108.85}, "sites": [["In", "4i", 0.1464, 0, 0.3537], ["V", "4i", 0.3696, 0, 0.0603], ["F", "4i", 0.1411, 0, 0.9527], ["F", "4i", 0.3408, 0, 0.2776], ["F", "4i", 0.4044, 0, 0.8349]], "relaxed_in": "r²SCAN+U+rVV10 (U = 1 eV on V)", "starting_structure": "a calculated one from the Alexandria database"}, "values": {"anisotropy_constant_MJ_per_m3": 0.024, "anisotropy_energy_meV_per_magnetic_atom": 0.013, "easy_axis": "[0.37 0 1]", "hard_axis": "[1 0 −0.12]", "direction_is_clear_of_the_known_error": false, "orbital_moments_μB": {"spins along [0.37 0 1]": {"V": -0.025}, "spins along b": {"V": -0.025}}}, "ground_state": {"method": "r²SCAN+U+rVV10", "program": "dft", "energy_above_hull_meV_per_atom": 100, "magnetic_order": "antiferromagnetic"}, "notes_on_the_results": {"notes": ["The easiest direction comes out as [0.37 0 1]. Spins along b cost 0.0125 meV per magnetic atom more, and along [1 0 −0.12], the hardest, 0.0351. The barrier between the first two is K = 0.0242 MJ/m³. K is less than semilocal functionals usually miss by in an insulator, so which direction is easier isn't settled.", "In meV per magnetic atom, the energy along b less that along [0.37 0 1] is made of +0.0140 from spin–orbit coupling in second variation and −0.0015 from the dipolar fields between the atoms (without a sample's shape). Half the change in each element's spin–orbit energy is In +0.0062, V +0.0067, F +0.0015. That splits what two elements cause together equally between them, and would add up to the first part if second order were exact.", "Orbital moments are means over a site's atoms, projected on orthogonalised (Löwdin) atomic orbitals, in second variation, and positive where parallel to the atom's spin.", "The dipolar part is summed over the spin density of the run without spin–orbit coupling. It leaves out each atom's field on itself, taking an atom to be all the points that lie nearest to it. With touching spheres as the atoms, it would be −0.0013 meV per magnetic atom, in place of −0.0015.", "In its projected form, r²SCAN sees the spin density only along the direction that is being tested, so a tilt of the spins away from that direction has no exchange field.", "The finest k-mesh has 784 points, with a smearing of 0.05 eV. The directions are compared by their free energies at that smearing. The PAW data and the cutoff, of 627 eV, are the defaults of the DFT code.", "The remaining notes are on the crystal's structure and ground state.", "The crystal's relaxation moved far from the starting structure.", "Another structure of this formula, one from Alexandria in space group Pm-3m, lies 40 meV per atom below the crystal."]}, "run_times": {"this_property": ["r²SCAN single point, 2 runs (10 atoms, spin-polarised): 10 s (64 k-points) and 13 s (98 k-points) on 4 vCPUs (AMD EPYC).", "NumPy and SciPy, dipolar sum over the spin density: 4 s on 4 vCPUs (AMD EPYC).", "r²SCAN single point with force-theorem magnetic anisotropy, continued from the converged state, 2 runs (10 atoms, 98 k-points, spin-polarised): 36 s and 2.1 min (784-point k-mesh for the non-self-consistent bands) on 4 vCPUs (AMD EPYC).", "Together these used 12 vCPU-minutes."]}}